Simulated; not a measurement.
{"formula": "Cs2PtSb2", "space_group": "Cmcm", "property": "band gap under pressure", "method": {"name": "r²SCAN+rVV10, from cells of slightly less and more volume with the shape and atoms relaxed, at 0 K", "program": "dft", "known_error": "In our tests of r²SCAN on nine mostly stiff crystals without moments, the gap's dE/d ln V was on average 1.0 eV from the measured one and its dE/dP 7 meV per GPa, though a soft crystal's error per GPa can be many times that."}, "notes": ["The slopes leave out spin–orbit coupling, which can change them.", "The remaining notes are on the crystal's structure and ground state.", "Without spin–orbit coupling, a narrow gap in r²SCAN+rVV10 of a compound of Sb, Te, Hg or Tl can be too wide as well as too narrow."], "caution": "Some of these results are doubtful; see the notes after them.", "structure": {"cell": {"a": 7.438, "b": 15.009, "c": 6.873}, "sites": [["Cs", "4c", 0, 0.1972, 0.25], ["Cs", "4c", 0, 0.6042, 0.25], ["Pt", "4a", 0, 0, 0], ["Sb", "8g", 0.1884, 0.9015, 0.25]], "relaxed_in": "r²SCAN+rVV10", "starting_structure": "a calculated one from the Materials Project"}, "values": {"gap_slope_with_pressure_meV_per_GPa": null, "gap_slope_with_log_volume_eV": null, "least_direct_gap_slope_with_log_volume_eV": 2.11, "hydrostatic_bulk_modulus_GPa": 17.8}, "ground_state": {"method": "r²SCAN+rVV10", "program": "dft", "energy_above_hull_meV_per_atom": 0, "band_gap_eV": 0.91, "band_gap_with_spin_orbit_eV": 0.86, "magnetic_order": "none"}, "notes_on_the_results": {"notes": ["With 2% less and more volume (steps of 0.02 in ln V), and the shape and atoms relaxed, the pressure changes by +0.38 and −0.34 GPa, which is a bulk modulus of 17.8 GPa. Each 1% of volume changes a by 0.58%, b by 0.08% and c by 0.34%.", "The r²SCAN+rVV10 gap changes by −46 meV when squeezed and by +30 meV when stretched. Those make no single slope. The squeezed side alone gives a dE/d ln V of 2.28 eV and the stretched side 1.51, and neither counts as a result.", "The least direct gap changes by −43 meV when squeezed and by +42 meV when stretched, so its dE/d ln V is 2.11 eV and its dE/dP is −118.8 meV per GPa."]}, "run_times": {"this_property": ["r²SCAN+rVV10 relaxation in a fixed cell, 6 runs (10 atoms, 96 k-points): from 7 s (1 step) to 20 s (4 steps) on 16 vCPUs, summing to 90 s.", "r²SCAN+rVV10 single point with band energies, 3 runs (10 atoms, 72 k-points, bands at 33 k-points): 8 to 9 s each on 16 vCPUs (AMD EPYC), summing to 25 s.", "Together these used 31 vCPU-minutes."]}}